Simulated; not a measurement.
{"formula": "Sr2Pt4Al5", "space_group": "Fmmm", "property": "orbital make-up of the electronic states", "method": {"name": "r²SCAN, with Löwdin's projections of the states", "program": "our DFT code", "known_error": "In our tests on 61 crystals, our DFT code and VASP agreed within 0.05 eV on a centre and 1 point on a share nine times in ten, but another choice of orbitals often changes a share by 10 to 60% of itself, and typically moves a centre by 0.1 eV, or by 0.3 for an early metal's d and 0.7 for a metal's p."}, "notes": ["Our DFT code projects the states on free atoms' orbitals, made orthogonal by Löwdin's method, and our own script averages over energy, so counts and shares are approximate.", "A shell's centre is the mean energy of the middle 80% of its filled states, over all its element's atoms, and its marks are the means around their 10% and 90% points. Its count includes its share of the bonds, so a formally empty shell has one too.", "Energies are from the Fermi level, and states are counted down to −12 eV, or −17 for Al 3p. A shell may have gaps between its marks, so its centre is a mean and needn't be a level. Weight in a distant band can pull a mark far out, and the centre too.", "Densities of states are of both spins, and are converged to about 5%, except beside narrow peaks and in dips. Those at the Fermi level are averaged over about 0.1 eV, so beside a steep edge they take in its tail.", "The rest of the states lies in shells that aren't named, such as most elements' outer s, or in no orbital, as between the atoms. Most metals' empty p shells aren't projected on, so their neighbours' counts and shares take in part of that weight.", "The empty d shell of Sr is projected on for the shares, and not for the counts.", "The d shell of Sr is wide enough to take in part of the neighbours' states, so its weight at the Fermi level can be too high.", "These states are calculated without spin–orbit coupling, which would split Pt 5d."], "values": {"filled_shells": {"Pt 5d": {"electrons_per_atom": 9.2, "centre_eV": -3.99, "lower_mark_eV": -5.5, "upper_mark_eV": -2.6}, "Al 3p": {"electrons_per_atom": 2.2, "centre_eV": -3.63, "lower_mark_eV": -7.3, "upper_mark_eV": -0.6}}, "states_at_the_fermi_level_per_eV_per_atom": 0.35, "mean_states_per_eV_per_atom_in_ranges_from_the_fermi_level": {"−1.5 to 0 eV": 0.36, "−0.3 to 0 eV": 0.27, "0 to 0.3 eV": 0.44, "0 to 1.5 eV": 0.38}, "shares_at_the_fermi_level_percent": {"Al 3p": 46, "Pt 5d": 19, "Sr 4d": 17, "the rest": 18}, "states_at_the_fermi_level_per_eV_per_atom_of_its_element": {"Sr 4d": 0.32, "Pt 5d": 0.18, "Al 3p": 0.35}}, "structure": {"cell": {"a": 5.87, "b": 11.752, "c": 13.312}, "sites": [["Sr", "8i", 0, 0, 0.3414], ["Pt", "16m", 0, 0.1491, 0.1251], ["Al", "4a", 0, 0, 0], ["Al", "8e", 0.25, 0.25, 0], ["Al", "8f", 0.25, 0.25, 0.25]], "relaxed_in": "r²SCAN", "starting_structure": "a calculated one from the Alexandria database"}, "ground_state": {"method": "r²SCAN", "program": "our DFT code", "energy_above_hull_meV_per_atom": 91, "magnetic_order": "none"}, "notes_on_the_results": {"notes": ["Within 1.5 eV of the Fermi level the density of states, per eV and atom and averaged over about 0.1 eV, is highest (0.46) at +0.25 eV. Within 1.5 eV of the Fermi level it is lowest (0.25) at −0.20 eV."]}, "run_times": {"this_property": ["Our DFT code, r²SCAN single point with density of states, 2 runs (11 atoms, 7×7×7 k-mesh, 14×14×14 k-mesh for the density of states): 54 to 66 s each on 16 vCPUs (Intel Xeon).", "Of these, the runs added for the analysis of the shells (methods run: r²SCAN) used 14 vCPU-minutes.", "Of these, the runs added for the analysis of the Fermi level (methods run: r²SCAN) used 18 vCPU-minutes.", "A calculation may also rest on runs that weren't added for it."]}}